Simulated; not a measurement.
{"material": "Al₀.₂₅Ga₀.₇₅N/Al₀.₅Ga₀.₅N on AlN(0001)", "family": "junctions of wurtzite nitrides and oxides", "design": {"substrate": "AlN", "face": "0001", "first": "Al0.25Ga0.75N", "second": "Al0.5Ga0.5N"}, "junction": "Al₀.₂₅Ga₀.₇₅N/Al₀.₅Ga₀.₅N on AlN(0001)", "substrate": "AlN", "face": "0001", "method": "VASP. Each layer is strained to the substrate's lattice and relaxed in r²SCAN+rVV10. Its band edges are HSE06's, plus the shift that spin–orbit coupling gives the valence edge in r²SCAN. A superlattice of the two, relaxed in r²SCAN, lines them up. An alloy's conduction edge is the centre of its lowest unfolded valley.", "check_against_measurements": {"summary": "Against ten measured wurtzite junctions, all with GaN or ZnO as one side, changes in the barrier for holes were worse than predicting none. That comes from ScAlN on GaN, which missed a second-hand value (Jin et al., 2020, as quoted by Lonergan et al., 2026) by 0.79 eV. Our DFT code gives the same barrier within 0.01, and the cause is unchecked. Scandium was left out of these rules after that was seen. The other nine missed by 0.07 on average, where their measured barriers average only 0.11 and none is over 0.25, so they miss the bar too. Of four barriers for electrons, two came out at about half the measured value, and one at over twice it. Larger barriers are unchecked, and the gaps weren't scored.", "properties": {"barrier for electrons": {"bar": "missed, with only four measured junctions against the six needed, which were 0.18 eV off on barriers that average 0.33", "least_change_taken_as_resolved": "0.35 eV"}, "barrier for holes": {"bar": "missed, with an error in a change of 0.25 eV, or 0.09 without one junction with scandium, where predicting no change has 0.17 and the bar is half of that", "least_change_taken_as_resolved": "0.35 eV"}}, "failed": {"barrier for holes, counting one junction with scandium, which was then left out of the family": "an error in a change of 0.25 eV, against a bar of 0.09 and 0.17 for predicting no change"}}, "limits": "The atoms are at rest and the interfaces abrupt. Each layer is taken as coherent and uniform, whether or not it could be grown so. This method's gaps are mostly too small, by up to about 0.3 eV in cubic III–V compounds, 0.5 in cubic II–VI ones and 0.9 in ZnO, so it can close a narrow gap that is really open. On this polar face the layers' polarisation gives them fields. The barriers are the steps at the interfaces, without those. An alloy's small cell can split its top valence bands without any strain, which lifts its valence edge. The small cell also mixes the valleys, so the conduction edge can lie 0.3 eV above the cell's lowest level, and is then uncertain by about 0.1. The line-up is the mean over two cuts of the alloy's cell, of which the first is shown.", "definition": "A barrier is the step in energy that a carrier meets in passing from the first layer into the second, as the mean of the superlattice's two interfaces. For electrons it is the second layer's conduction edge less the first's, and for holes the first layer's valence edge less the second's.", "barriers_eV": {"HSE06": {"electrons": 0.316, "holes": 0.197}, "HSE06 with spin–orbit coupling": {"electrons": 0.316, "holes": 0.196}}, "alignment_as_calculated": "of type I, with both carriers in the first layer, though its smaller barrier is near enough to zero for the method's error to change the type", "fields_along_0001_in_the_superlattices_layers_MV_per_cm": [-1.6, 1.1], "first_layer": {"material": "Al0.25Ga0.75N", "cell": "one special quasirandom structure of 32 atoms", "unstrained_a_by_Vegards_law_A": 3.162, "mean_strain_in_plane_percent": -1.9, "strain_along_growth_axis_percent": 1.06, "mean_tensile_stress_in_plane_GPa": -9.1, "mean_bond_lengths_A": {"Al–N": 1.876, "Ga–N": 1.927}, "band_gap_eV": {"HSE06": 3.856, "HSE06 with spin–orbit coupling": 3.856}, "HSE06_valleys_above_conduction_edge_eV": {"Γ": [0.0], "U": [1.67, 1.66, 1.65], "K": [2.16], "M": [2.83, 2.79, 2.8]}, "r2SCAN_splitting_of_top_two_valence_bands_by_strain_and_the_cells_low_symmetry_eV": 0.017, "structure_before_relaxing": {"cell_A": [[6.204, 0.0, 0.0], [-3.102, 5.373, 0.0], [0.0, 0.0, 10.375]], "symbols": ["Al", "N", "Ga", "N", "Ga", "N", "Ga", "N", "Ga", "N", "Al", "N", "Ga", "N", "Ga", "N", "Ga", "N", "Ga", "N", "Al", "N", "Ga", "N", "Ga", "N", "Ga", "N", "Al", "N", "Ga", "N"], "positions_A": [[-0.0, 1.791, 1.297], [-0.0, 1.791, 3.242], [1.551, 0.895, 3.89], [1.551, 0.895, 0.648], [-0.0, 1.791, 6.484], [-0.0, 1.791, 8.429], [1.551, 0.895, 9.078], [1.551, 0.895, 5.836], [-1.551, 4.477, 1.297], [-1.551, 4.477, 3.242], [-0.0, 3.582, 3.89], [-0.0, 3.582, 0.648], [-1.551, 4.477, 6.484], [-1.551, 4.477, 8.429], [-0.0, 3.582, 9.078], [-0.0, 3.582, 5.836], [3.102, 1.791, 1.297], [3.102, 1.791, 3.242], [4.653, 0.895, 3.89], [4.653, 0.895, 0.648], [3.102, 1.791, 6.484], [3.102, 1.791, 8.429], [4.653, 0.895, 9.078], [4.653, 0.895, 5.836], [1.551, 4.477, 1.297], [1.551, 4.477, 3.242], [3.102, 3.582, 3.89], [3.102, 3.582, 0.648], [1.551, 4.477, 6.484], [1.551, 4.477, 8.429], [3.102, 3.582, 9.078], [3.102, 3.582, 5.836]]}, "structure_after_relaxing": {"cell_A": [[6.204, 0.0, 0.0], [-3.102, 5.373, 0.0], [0.0, 0.0, 10.365]], "symbols": ["Al", "N", "Ga", "N", "Ga", "N", "Ga", "N", "Ga", "N", "Al", "N", "Ga", "N", "Ga", "N", "Ga", "N", "Ga", "N", "Al", "N", "Ga", "N", "Ga", "N", "Ga", "N", "Al", "N", "Ga", "N"], "positions_A": [[-0.002, 1.793, 1.306], [-0.004, 1.829, 3.203], [1.545, 0.9, 3.894], [1.516, 0.914, 0.665], [0.0, 1.798, 6.476], [0.0, 1.793, 8.41], [1.554, 0.9, 9.08], [1.584, 0.917, 5.835], [-1.55, 4.475, 1.313], [-1.522, 4.456, 3.264], [0.001, 3.575, 3.888], [0.002, 3.544, 0.659], [-1.541, 4.475, 6.475], [-1.545, 4.478, 8.415], [0.008, 3.583, 9.082], [0.035, 3.599, 5.776], [3.104, 1.791, 1.302], [3.104, 1.794, 3.235], [4.657, 0.898, 3.906], [4.688, 0.912, 0.654], [3.104, 1.79, 6.479], [3.102, 1.787, 8.366], [4.65, 0.891, 9.067], [4.621, 0.878, 5.858], [1.549, 4.478, 1.316], [1.52, 4.459, 3.258], [3.099, 3.582, 3.92], [3.099, 3.584, 0.631], [1.544, 4.475, 6.464], [1.545, 4.477, 8.354], [3.094, 3.58, 9.054], [3.07, 3.562, 5.87]]}}, "second_layer": {"material": "Al0.5Ga0.5N", "cell": "one special quasirandom structure of 32 atoms", "unstrained_a_by_Vegards_law_A": 3.142, "mean_strain_in_plane_percent": -1.27, "strain_along_growth_axis_percent": 0.79, "mean_tensile_stress_in_plane_GPa": -6.0, "mean_bond_lengths_A": {"Al–N": 1.881, "Ga–N": 1.932}, "band_gap_eV": {"HSE06": 4.369, "HSE06 with spin–orbit coupling": 4.367}, "HSE06_valleys_above_conduction_edge_eV": {"Γ": [0.0], "U": [1.34, 1.36, 1.35], "K": [1.73], "M": [2.31, 2.36, 2.34]}, "r2SCAN_splitting_of_top_two_valence_bands_by_strain_and_the_cells_low_symmetry_eV": 0.024, "structure_before_relaxing": {"cell_A": [[6.204, 0.0, 0.0], [-3.102, 5.373, 0.0], [0.0, 0.0, 10.23]], "symbols": ["Al", "N", "Al", "N", "Ga", "N", "Ga", "N", "Al", "N", "Al", "N", "Ga", "N", "Ga", "N", "Al", "N", "Ga", "N", "Al", "N", "Ga", "N", "Ga", "N", "Al", "N", "Ga", "N", "Al", "N"], "positions_A": [[-0.0, 1.791, 1.279], [-0.0, 1.791, 3.197], [1.551, 0.895, 3.836], [1.551, 0.895, 0.639], [-0.0, 1.791, 6.394], [-0.0, 1.791, 8.312], [1.551, 0.895, 8.952], [1.551, 0.895, 5.755], [-1.551, 4.477, 1.279], [-1.551, 4.477, 3.197], [-0.0, 3.582, 3.836], [-0.0, 3.582, 0.639], [-1.551, 4.477, 6.394], [-1.551, 4.477, 8.312], [-0.0, 3.582, 8.952], [-0.0, 3.582, 5.755], [3.102, 1.791, 1.279], [3.102, 1.791, 3.197], [4.653, 0.895, 3.836], [4.653, 0.895, 0.639], [3.102, 1.791, 6.394], [3.102, 1.791, 8.312], [4.653, 0.895, 8.952], [4.653, 0.895, 5.755], [1.551, 4.477, 1.279], [1.551, 4.477, 3.197], [3.102, 3.582, 3.836], [3.102, 3.582, 0.639], [1.551, 4.477, 6.394], [1.551, 4.477, 8.312], [3.102, 3.582, 8.952], [3.102, 3.582, 5.755]]}, "structure_after_relaxing": {"cell_A": [[6.204, 0.0, 0.0], [-3.102, 5.373, 0.0], [0.0, 0.0, 10.232]], "symbols": ["Al", "N", "Al", "N", "Ga", "N", "Ga", "N", "Al", "N", "Al", "N", "Ga", "N", "Ga", "N", "Al", "N", "Ga", "N", "Al", "N", "Ga", "N", "Ga", "N", "Al", "N", "Ga", "N", "Al", "N"], "positions_A": [[0.003, 1.789, 1.298], [0.032, 1.808, 3.186], [1.555, 0.896, 3.806], [1.553, 0.894, 0.707], [0.01, 1.792, 6.377], [0.005, 1.792, 8.314], [1.558, 0.897, 8.981], [1.589, 0.913, 5.702], [-1.559, 4.475, 1.295], [-1.557, 4.477, 3.196], [-0.007, 3.581, 3.807], [-0.036, 3.563, 0.695], [-1.553, 4.479, 6.377], [-1.585, 4.462, 8.326], [-0.005, 3.584, 8.981], [-0.002, 3.583, 5.691], [3.099, 1.798, 1.286], [3.068, 1.815, 3.171], [4.648, 0.903, 3.831], [4.652, 0.936, 0.687], [3.093, 1.796, 6.38], [3.095, 1.831, 8.276], [4.644, 0.903, 8.963], [4.618, 0.915, 5.775], [1.561, 4.472, 1.291], [1.556, 4.44, 3.235], [3.109, 3.576, 3.823], [3.141, 3.559, 0.623], [1.554, 4.467, 6.387], [1.583, 4.456, 8.342], [3.106, 3.574, 8.96], [3.105, 3.54, 5.709]]}}, "superlattice_before_relaxing": {"cell_A": [[6.204, 0.0, 0.0], [-3.102, 5.373, 0.0], [0.0, 0.0, 30.895]], "symbols": ["Al", "N", "Ga", "N", "Ga", "N", "Ga", "N", "Ga", "N", "Al", "N", "Ga", "N", "Ga", "N", "Ga", "N", "Ga", "N", "Al", "N", "Ga", "N", "Ga", "N", "Ga", "N", "Al", "N", "Ga", "N", "Al", "N", "Ga", "N", "Ga", "N", "Al", "N", "Ga", "N", "Ga", "N", "Ga", "N", "Ga", "N", "Al", "N", "Al", "N", "Ga", "N", "Ga", "N", "Al", "N", "Al", "N", "Ga", "N", "Ga", "N", "Al", "N", "Ga", "N", "Al", "N", "Ga", "N", "Ga", "N", "Al", "N", "Ga", "N", "Al", "N", "Al", "N", "Al", "N", "Al", "N", "Al", "N", "Al", "N", "Ga", "N", "Ga", "N", "Al", "N"], "positions_A": [[-0.002, 1.793, 1.306], [-0.004, 1.829, 3.203], [1.545, 0.9, 3.894], [1.516, 0.914, 0.665], [0.0, 1.798, 6.476], [0.0, 1.793, 8.41], [1.554, 0.9, 9.08], [1.584, 0.917, 5.835], [-1.55, 4.475, 1.313], [-1.522, 4.456, 3.264], [0.001, 3.575, 3.888], [0.002, 3.544, 0.659], [-1.541, 4.475, 6.475], [-1.545, 4.478, 8.415], [0.008, 3.583, 9.082], [0.035, 3.599, 5.776], [3.104, 1.791, 1.302], [3.104, 1.794, 3.235], [4.657, 0.898, 3.906], [4.688, 0.912, 0.654], [3.104, 1.79, 6.479], [3.102, 1.787, 8.366], [4.65, 0.891, 9.067], [4.621, 0.878, 5.858], [1.549, 4.478, 1.316], [1.52, 4.459, 3.258], [3.099, 3.582, 3.92], [3.099, 3.584, 0.631], [1.544, 4.475, 6.464], [1.545, 4.477, 8.354], [3.094, 3.58, 9.054], [3.07, 3.562, 5.87], [-0.002, 1.793, 11.671], [-0.004, 1.829, 13.568], [1.545, 0.9, 14.258], [1.516, 0.914, 11.03], [-1.55, 4.475, 11.678], [-1.522, 4.456, 13.628], [0.001, 3.575, 14.252], [0.002, 3.544, 11.024], [3.104, 1.791, 11.667], [3.104, 1.794, 13.6], [4.657, 0.898, 14.271], [4.688, 0.912, 11.019], [1.549, 4.478, 11.68], [1.52, 4.459, 13.623], [3.099, 3.582, 14.285], [3.099, 3.584, 10.995], [0.003, 1.789, 16.845], [0.032, 1.808, 18.733], [1.555, 0.896, 19.353], [1.553, 0.894, 16.254], [0.01, 1.792, 21.924], [0.005, 1.792, 23.861], [1.558, 0.897, 24.528], [1.589, 0.913, 21.249], [-1.559, 4.475, 16.842], [-1.557, 4.477, 18.743], [-0.007, 3.581, 19.354], [-0.036, 3.563, 16.242], [-1.553, 4.479, 21.924], [-1.585, 4.462, 23.874], [-0.005, 3.584, 24.529], [-0.002, 3.583, 21.238], [3.099, 1.798, 16.834], [3.068, 1.815, 18.718], [4.648, 0.903, 19.378], [4.652, 0.936, 16.234], [3.093, 1.796, 21.927], [3.095, 1.831, 23.824], [4.644, 0.903, 24.511], [4.618, 0.915, 21.322], [1.561, 4.472, 16.839], [1.556, 4.44, 18.782], [3.109, 3.576, 19.37], [3.141, 3.559, 16.17], [1.554, 4.467, 21.934], [1.583, 4.456, 23.889], [3.106, 3.574, 24.507], [3.105, 3.54, 21.256], [0.003, 1.789, 27.077], [0.032, 1.808, 28.965], [1.555, 0.896, 29.585], [1.553, 0.894, 26.486], [-1.559, 4.475, 27.074], [-1.557, 4.477, 28.975], [-0.007, 3.581, 29.586], [-0.036, 3.563, 26.474], [3.099, 1.798, 27.065], [3.068, 1.815, 28.95], [4.648, 0.903, 29.61], [4.652, 0.936, 26.466], [1.561, 4.472, 27.07], [1.556, 4.44, 29.014], [3.109, 3.576, 29.602], [3.141, 3.559, 26.402]]}, "superlattice_after_relaxing": {"cell_A": [[6.204, 0.0, 0.0], [-3.102, 5.373, 0.0], [0.0, 0.0, 30.895]], "symbols": ["Al", "N", "Ga", "N", "Ga", "N", "Ga", "N", "Ga", "N", "Al", "N", "Ga", "N", "Ga", "N", "Ga", "N", "Ga", "N", "Al", "N", "Ga", "N", "Ga", "N", "Ga", "N", "Al", "N", "Ga", "N", "Al", "N", "Ga", "N", "Ga", "N", "Al", "N", "Ga", "N", "Ga", "N", "Ga", "N", "Ga", "N", "Al", "N", "Al", "N", "Ga", "N", "Ga", "N", "Al", "N", "Al", "N", "Ga", "N", "Ga", "N", "Al", "N", "Ga", "N", "Al", "N", "Ga", "N", "Ga", "N", "Al", "N", "Ga", "N", "Al", "N", "Al", "N", "Al", "N", "Al", "N", "Al", "N", "Al", "N", "Ga", "N", "Ga", "N", "Al", "N"], "positions_A": [[0.006, 1.797, 1.29], [0.002, 1.832, 3.191], [1.545, 0.9, 3.884], [1.513, 0.913, 0.611], [-0.0, 1.799, 6.466], [0.001, 1.794, 8.406], [1.556, 0.901, 9.072], [1.585, 0.917, 5.83], [-1.549, 4.476, 1.289], [-1.52, 4.457, 3.247], [0.002, 3.577, 3.873], [-0.005, 3.54, 0.609], [-1.541, 4.475, 6.467], [-1.545, 4.478, 8.414], [0.01, 3.584, 9.076], [0.036, 3.6, 5.767], [3.093, 1.793, 1.287], [3.1, 1.794, 3.223], [4.658, 0.897, 3.884], [4.687, 0.915, 0.678], [3.106, 1.791, 6.467], [3.104, 1.788, 8.36], [4.651, 0.891, 9.064], [4.622, 0.878, 5.844], [1.547, 4.467, 1.29], [1.519, 4.456, 3.241], [3.1, 3.583, 3.904], [3.105, 3.583, 0.598], [1.546, 4.477, 6.453], [1.547, 4.479, 8.349], [3.095, 3.581, 9.053], [3.071, 3.563, 5.86], [0.001, 1.793, 11.669], [0.001, 1.831, 13.571], [1.542, 0.898, 14.277], [1.517, 0.916, 11.028], [-1.548, 4.478, 11.677], [-1.516, 4.46, 13.629], [-0.004, 3.572, 14.265], [0.004, 3.545, 11.026], [3.103, 1.79, 11.672], [3.101, 1.79, 13.612], [4.662, 0.903, 14.276], [4.688, 0.911, 11.025], [1.549, 4.477, 11.69], [1.517, 4.459, 13.646], [3.107, 3.583, 14.283], [3.099, 3.584, 11.002], [0.003, 1.797, 16.835], [0.034, 1.812, 18.727], [1.554, 0.895, 19.355], [1.547, 0.894, 16.241], [0.01, 1.791, 21.932], [0.004, 1.791, 23.87], [1.559, 0.897, 24.539], [1.588, 0.913, 21.251], [-1.546, 4.474, 16.836], [-1.549, 4.476, 18.74], [-0.008, 3.58, 19.365], [-0.039, 3.557, 16.165], [-1.556, 4.478, 21.93], [-1.588, 4.462, 23.881], [-0.006, 3.584, 24.536], [-0.003, 3.582, 21.246], [3.097, 1.79, 16.835], [3.067, 1.81, 18.718], [4.649, 0.903, 19.378], [4.655, 0.935, 16.23], [3.093, 1.797, 21.93], [3.094, 1.833, 23.829], [4.642, 0.903, 24.522], [4.618, 0.914, 21.323], [1.542, 4.47, 16.837], [1.549, 4.438, 18.781], [3.109, 3.575, 19.362], [3.137, 3.562, 16.228], [1.556, 4.467, 21.939], [1.584, 4.456, 23.897], [3.105, 3.574, 24.521], [3.105, 3.54, 21.252], [0.003, 1.791, 27.088], [0.034, 1.81, 28.971], [1.546, 0.895, 29.609], [1.553, 0.894, 26.499], [-1.557, 4.475, 27.091], [-1.553, 4.477, 28.993], [-0.008, 3.575, 29.614], [-0.037, 3.563, 26.482], [3.099, 1.797, 27.089], [3.067, 1.812, 28.979], [4.656, 0.903, 29.631], [4.65, 0.936, 26.48], [1.557, 4.472, 27.088], [1.551, 4.439, 29.032], [3.109, 3.58, 29.615], [3.14, 3.558, 26.419]]}, "run_times": ["r²SCAN+rVV10 relaxation of a strained layer in VASP, 2 runs (32 atoms): 785 to 1,080 s each on 16 vCPUs (AMD EPYC).", "r²SCAN and HSE06 levels of a strained layer in VASP, 2 runs (32 atoms): 1,440 to 4,783 s each on 16 vCPUs (AMD EPYC).", "r²SCAN levels of a strained layer, without and with spin–orbit coupling, in VASP, 2 runs (32 atoms): 847 to 1,133 s each on 16 vCPUs (AMD EPYC, Intel Xeon).", "r²SCAN relaxation of the superlattice in VASP, 2 runs (96 atoms): 927 to 1,511 s each on 60 vCPUs (Intel Xeon)."]}